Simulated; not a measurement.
{"formula": "IrMoO6", "space_group": "P2_1/c", "property": "electric field gradients and quadrupole couplings", "method": {"name": "r²SCAN", "program": "dft", "known_error": "These runs use the DFT code's usual PAW data, as the ground state did."}, "notes": ["The gradients are for atoms at rest. Vzz is the tensor's principal value of largest size. A coupling is the size of eQVzz/h, for the isotope's tabulated quadrupole moment Q (Stone, IAEA, INDC(NDS)-0833, 2021). A site's number counts its element's sites in the structure's order.", "Spin–orbit coupling is left out, which can move the gradients at and beside Ir. In our tests it moved some heavy elements' by next to nothing, and Bi's in Bi₂Se₃ by over half.", "The gradients are those of the magnetic state, whose order, uneven filling of the orbitals or slight distortion can give a site a gradient or an asymmetry that the structure's symmetry forbids. Where it makes a site's atoms differ, the largest is given. An NQR line leaves out the hyperfine field of that order, which would split it.", "The gradient at Ir depends on how its open d shell is filled, which spin–orbit coupling, left out here, can change. In our tests on four salts of Fe with nearly degenerate d orbitals, the splittings were mostly 1.6 to 3 times too large.", "The remaining notes are on the crystal's structure and ground state.", "Without a U, r²SCAN can turn an insulating oxide or halide with moments into a metal.", "The magnetic orders were compared without spin–orbit coupling, which is strong on Ir, and can change which is lowest.", "r²SCAN can give a metal moments that are too large, or that the real one lacks, and can choose the wrong order."], "caution": "Some of these results are doubtful; see the notes after them.", "structure": {"cell": {"a": 5.203, "b": 5.255, "c": 9.076, "beta": 124.97}, "sites": [["Ir", "2a", 0, 0, 0], ["Mo", "2d", 0.5, 0, 0.5], ["O", "4e", 0.1799, 0.2101, 0.472], ["O", "4e", 0.2625, 0.709, 0.4718], ["O", "4e", 0.3053, 0.0081, 0.2494]], "relaxed_in": "r²SCAN", "starting_structure": "a calculated one from the Alexandria database"}, "values": {"sites": {"Ir": {"Vzz_1e21_V_per_m2": -0.63, "asymmetry": 0.49, "Vzz_axis": "at 21° to its shortest bond (to O)", "isotope": "191Ir", "quadrupole_coupling_size_MHz": 12.4, "highest_NQR_line_MHz": 6.43}, "Mo": {"Vzz_1e21_V_per_m2": -0.66, "asymmetry": 0.48, "isotope": "95Mo", "quadrupole_coupling_size_MHz": 0.351, "highest_NQR_line_MHz": 0.101}, "O1": {"Vzz_1e21_V_per_m2": 7.11, "asymmetry": 0.11, "isotope": "17O", "quadrupole_coupling_size_MHz": 4.4, "highest_NQR_line_MHz": 1.32}, "O2": {"Vzz_1e21_V_per_m2": 7.16, "asymmetry": 0.13, "isotope": "17O", "quadrupole_coupling_size_MHz": 4.43, "highest_NQR_line_MHz": 1.33}, "O3": {"Vzz_1e21_V_per_m2": 7.16, "asymmetry": 0.09, "isotope": "17O", "quadrupole_coupling_size_MHz": 4.43, "highest_NQR_line_MHz": 1.33}}}, "ground_state": {"method": "r²SCAN", "program": "dft", "energy_above_hull_meV_per_atom": 123, "magnetic_order": "antiferromagnetic"}, "notes_on_the_results": {"notes": ["At Ir, a coarser mesh of k-points changes the gradient by 13%.", "By Löwdin's projections in the DFT code, Ir's d orbitals hold 6.51 electrons, and dxy + dx²−y² − (dxz + dyz)/2 − dz² is −0.01, with z along the axis of Vzz. These counts move charge from anions to cations, so they compare only between sites with like neighbours, and to about 0.03 electron. A positive imbalance makes Vzz more positive, but uneven p orbitals, which aren't counted, often outweigh it.", "The gradient at Ir is less sure than the known error says.", "At Mo, O1, O2 and O3, a coarser mesh of k-points may change the gradient by up to a quarter, or by 0.04 × 10²¹ V/m² where it is small.", "The remaining notes are on the crystal's structure and ground state.", "Spin–orbit coupling takes the ground state's density of states at the Fermi level from 0.15 to 0.21 per eV per atom."]}, "run_times": {"this_property": ["r²SCAN single point with electric field gradients (16 atoms, 864 k-points, spin-polarised): 86 s on 16 vCPUs (Intel Xeon).", "r²SCAN single point with electric field gradients on a coarser k-mesh as a check (16 atoms, 420 k-points, spin-polarised): 50 s on 16 vCPUs (Intel Xeon).", "r²SCAN single point (16 atoms, 420 k-points, spin-polarised): 80 s on 16 vCPUs (AMD EPYC).", "Together these used 58 vCPU-minutes."]}}